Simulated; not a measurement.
{"formula": "Mg14CoFeO16", "space_group": "Pmmm", "property": "band gap", "method": {"name": "HSE06, without phonons or spin–orbit coupling", "program": "dft", "known_error": "In our tests on 44 magnetic insulators of 3d metals, HSE06 missed the measured gap, mostly an edge of absorption, by 0.7 eV on average, and was usually too wide."}, "notes": ["Excitations within a partly filled d shell can absorb light far below this gap.", "The remaining notes are on the crystal's structure and ground state.", "r²SCAN+U can choose the wrong magnetic order, or give one to a crystal that really has none."], "caution": "The crystal's structure or ground state is in some doubt; see the notes after the results.", "structure": {"cell": {"a": 4.204, "b": 8.45, "c": 8.452}, "sites": [["Mg", "1a", 0, 0, 0], ["Mg", "1e", 0, 0.5, 0], ["Mg", "2o", 0.5, 0.2495, 0], ["Mg", "2p", 0.5, 0.2472, 0.5], ["Mg", "2s", 0.5, 0, 0.2499], ["Mg", "2t", 0.5, 0.5, 0.2476], ["Mg", "4u", 0, 0.2499, 0.2502], ["Co", "1c", 0, 0, 0.5], ["Fe", "1g", 0, 0.5, 0.5], ["O", "1b", 0.5, 0, 0], ["O", "1d", 0.5, 0, 0.5], ["O", "1f", 0.5, 0.5, 0], ["O", "1h", 0.5, 0.5, 0.5], ["O", "2m", 0, 0.2496, 0], ["O", "2n", 0, 0.2467, 0.5], ["O", "2q", 0, 0, 0.2459], ["O", "2r", 0, 0.5, 0.244], ["O", "4v", 0.5, 0.2502, 0.2511]], "relaxed_in": "r²SCAN+U (U = 2.3 eV on Co and 2.5 eV on Fe)", "starting_structure": "a calculated one from the Materials Project"}, "values": {"band_gap_eV": 3.32, "gap_type": null, "least_direct_gap_eV": null, "sizes_of_the_largest_moments_within_atomic_spheres_μB": {"Fe": 3.43, "Co": 2.58}}, "ground_state": {"method": "r²SCAN+U", "program": "dft", "energy_above_hull_meV_per_atom": 10, "band_gap_eV": 2.5, "magnetic_order": "antiferromagnetic"}, "notes_on_the_results": {"notes": ["Whether the gap is direct is left open, since the calculated cell, of 64 atoms, is nearly 32 copies of a smaller one, whose bands it folds together.", "The remaining notes are on the crystal's structure and ground state.", "The lowest calculated mixture of competing phases rests on the fitted energy of Co, with which that metal's compounds are usually off by 0.1 eV for each of its atoms, and seldom by over 0.3. Alloys and other metal-rich compounds of Co are left out in r²SCAN+U, and one of them might lower the mixture."]}, "run_times": {"this_property": ["HSE06 single point with band energies (64 atoms, 12 k-points, bands at 6 k-points, spin-polarised): 3.2 min on 32 vCPUs (Intel Xeon)."]}}